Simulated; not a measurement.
{"formula": "ZrF4", "space_group": "P4_2/m", "property": "relaxed structure and formation energy", "method": {"name": "r²SCAN", "program": "dft", "known_error": "On oxides and halides in our tests, it missed measured formation enthalpies by 0.07 eV per atom and volumes by 1% on average. Its competing phases and elements may have used any of our builds. Put on one zero, their energies agreed within 0.13 meV per atom in nine of ten, but about one magnetic run in fifty ended in another state."}, "notes": ["A learned potential took the relaxation's first steps, and DFT finished it. No distortion of lower symmetry was looked for, except any that an order of spins or orbitals brings, so the crystal may be unstable against one.", "The hull is built from a list of measured and predicted phases of these elements, in the same method. Most of those were relaxed by a learned potential and then loosely by DFT, which in a few left the potential's cell as it was.", "In our tests the cohesive energies of 22 transition metals missed by 0.4 eV per atom on average, and a compound carries its elements' errors in proportion.", "A label such as F1 counts that element's sites, in the structure's order.", "The formation energy is relative to ω-Zr (lower in r²SCAN than its usual form) and F₂ molecules.", "The gap of a halide in r²SCAN is typically 25 to 35% too narrow, by our tests."], "caution": "Some of these results are doubtful; see the notes after them.", "structure": {"cell": {"a": 7.917, "c": 7.73}, "sites": [["Zr", "8k", 0.1804, 0.3173, 0.2301], ["F", "4i", 0, 0.5, 0.2982], ["F", "4j", 0.1646, 0.4617, 0], ["F", "4j", 0.2082, 0.1715, 0], ["F", "4j", 0.3188, 0.8046, 0], ["F", "8k", 0.0597, 0.7886, 0.1928], ["F", "8k", 0.2968, 0.5638, 0.2871]], "relaxed_in": "r²SCAN", "before_relaxation": {"source": "a measured one from the Crystallography Open Database", "space_group": "P4_2/m", "cell": {"a": 7.896, "c": 7.724}, "sites": [["Zr", "8k", 0.1806, 0.3174, 0.2308], ["F", "4i", 0, 0.5, 0.2974], ["F", "4j", 0.1645, 0.4609, 0], ["F", "4j", 0.2078, 0.1726, 0], ["F", "4j", 0.318, 0.8057, 0], ["F", "8k", 0.0594, 0.7878, 0.1931], ["F", "8k", 0.2962, 0.5635, 0.2866]]}}, "values": {"formation_energy_eV_per_atom": -4.045, "energy_above_hull_meV_per_atom": 0, "cohesive_energy_eV_per_atom": 5.89, "band_gap_eV": 5.83, "gap_is_direct": true, "least_direct_gap_eV": 5.83, "density_g_per_cm3": 4.58, "volume_Å3_per_atom": 12.11, "magnetic_order": "none", "dimensions_of_bonding": 3, "is_polar": false, "nearest_neighbours_Å": {"Zr–F": 2.04}, "neighbours": {"Zr": "8 F at 2.04 to 2.20 Å [ZrF₈ triangular dodecahedron]", "F1, F4, F5 and F6": "2 Zr at 2.04 to 2.20 Å (151 to 173° apart)", "F2 and F3": "2 Zr at 2.12 to 2.13 Å (113 to 114° apart)"}, "shortest_distances_of_other_pairs_Å": {"Zr–Zr": 3.56}, "lowest_mixture_of_other_formulas": [{"formula": "ZrF3", "space_group": "Cmmm", "share_of_atoms": 0.8, "formation_energy_eV_per_atom": -3.587, "structure_is_by_analogy": true}, {"formula": "F2", "space_group": "C2/c", "share_of_atoms": 0.2, "formation_energy_eV_per_atom": -0.048, "structure_is_from": "the Materials Project"}], "energy_above_that_mixture_meV_per_atom": -1165}, "measured": ["Measured at 293 K: a = 7.896 Å and c = 7.724 Å (Papiernik et al., Acta Crystallographica B, 1982; COD 2108041). The relaxed volume is 0.6% larger. In the measured cell, the relaxed fractional coordinates put every atom within 0.02 Å of its measured place.", "Measured on ZrF4 (C2/c): cohesive energy 5.85 eV per atom (heats of formation).", "Measured on ZrF4 (monoclinic, C2/c): density 4.6 g/cm³ (single crystal).", "Measured on ZrF4 (C2/c): density 4.5 g/cm³.", "Measured on ZrF4 (monoclinic, C2/c): formation enthalpy -1911.3 kJ/mol (298 K).", "Measured on ZrF4 (monoclinic, C2/c): formation enthalpy -1911.3 kJ/mol, or -3.9619 eV/atom (298 K).", "Measured on ZrF4 (β, monoclinic, C2/c): formation enthalpy -456.8 kcal/mol (single crystal, 298.15 K).", "Measured: volume 12.04 Å³/atom (293 K, diffraction)."], "notes_on_the_results": {"notes": ["Through its 8 F, Zr shares an edge with 1 Zr, and corners with 6 Zr.", "Another structure of this formula, a measured one (COD 2019609) in space group P2_1/c, lies 1 meV per atom below the crystal, which counts as a tie, and has nearly the same volume.", "The relaxed crystal is itself among the listed phases, one from the Materials Project, and the Materials Project or the COD lists a sample in its space group.", "No moments survive from a start with parallel spins.", "The band gap is direct, at M."]}, "run_times": {"relaxation_and_ground_state": ["The learned potential PET-MAD, first guess at the structure, which DFT may not use (40 atoms): 12 s on 4 vCPUs (Intel Xeon).", "r²SCAN single point, 2 runs (40 atoms): 9 s (3×3×3 k-mesh, spin-polarised) and 13 s (96 k-points) on 16 vCPUs (AMD EPYC).", "r²SCAN relaxation (40 atoms, 3×3×3 k-mesh, 5 steps): 10 s on 16 vCPUs (AMD EPYC).", "r²SCAN single point with band energies, 3 runs (40 atoms, 3×3×3 k-mesh): from 8 s (bands at 5 k-points) to 17 s (bands at 37 k-points) on 16 vCPUs (AMD EPYC), summing to 35 s.", "Together these used 19 vCPU-minutes."]}}